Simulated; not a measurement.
{"formula": "MgSiO3", "space_group": "Pnma", "property": "point defect", "of": {"defect": "Cl on O's site", "site": ["O", "4c", 0.466, 0.25, 0.6034]}, "method": {"name": "r²SCAN supercell at one k-point, searched from several starting structures in PBEsol, corrected for its size, and set against HSE06's band edges", "program": "VASP 6.6.1, with our DFT code for the band edges and the permittivity, and pydefect 0.10.1 for the correction"}, "notes": ["The remaining notes are on the crystal's structure and ground state.", "The measured crystal that matches it was made under high pressure, and may be only metastable at normal pressure.", "A real form can lie above another if it is made at high pressure or temperature. DFT can also misrank two forms, as r²SCAN puts rutile above anatase, and hcp Co above bcc.", "The gap in r²SCAN is typically 20 to 30% too narrow, by our tests."], "caution": "Some of these results are doubtful; see the notes after them.", "values": {"host_band_gap_eV": 7.93, "stable_charges": null, "transition_levels": [{"charges": "+1/0", "above_valence_band_eV": null, "below_conduction_band_eV": null}], "formation_energy_with_fermi_level_at_valence_band_top_eV": {"+1": 0.09, "0": null}, "formation_energy_with_fermi_level_in_mid_gap_eV": 4.06, "growth_for_these_energies": {"favours_the_defect": "most", "chemical_potentials_from_elements_at_0_K_eV": {"Cl": -2.39, "O": -4.53}, "in_equilibrium_with": ["the phases into which the crystal would decompose, in its place", "elemental Si", "solid Mg₂SiO₄ from the Materials Project", "solid MgCl₂ from the Materials Project"]}, "unpaired_electrons": {"+1": 0, "0": 1}}, "structure": {"cell": {"a": 4.933, "b": 6.899, "c": 4.774}, "sites": [["Mg", "4c", 0.0576, 0.25, 0.4849], ["Si", "4a", 0, 0, 0], ["O", "4c", 0.466, 0.25, 0.6034], ["O", "8d", 0.2015, 0.5534, 0.6965]], "relaxed_in": "r²SCAN", "starting_structure": "a measured one from the Crystallography Open Database"}, "ground_state": {"method": "r²SCAN", "program": "our DFT code", "energy_above_hull_meV_per_atom": 201, "magnetic_order": "none"}, "notes_on_the_results": {"notes": ["Charges from +1 to −3 were calculated, in a supercell of 80 atoms whose images lie 9.5 Å apart. There, at one mean-value k-point, away from Γ, VASP relaxed 21 defect structures with PBEsol, and then, with r²SCAN, the best at each charge that the defect held. A relaxation stops, often at its first step in the second functional, once it is predicted to gain under 4 meV more in the first or 8 meV in the second, and that gain is counted. One that runs out of steps may have up to 50 meV left. The size correction (after Kumagai and Oba) uses a static permittivity of 13 to 24 by axis. Of two sites it is on the one that is lowest at a charge of +1, by 0.15 eV in PBEsol. Its other charges were started only there, and on another site its levels may differ.", "Aligned by the mean electrostatic potential, HSE06's valence-band top lies 0.93 eV below r²SCAN's, and its conduction-band bottom 0.14 eV above r²SCAN's, whose gap is 6.87 eV with the supercell's settings. Unless it is said below, a deep level stays put while those edges move, so its depth changes by that edge's shift.", "At a charge of +1, it has 2 Si at 2.13 Å, 2 Mg at 2.24 to 2.35 Å and 2 O at 2.55 Å, where O had 2 Si at 1.80 Å, 2 Mg at 2.02 to 2.09 Å and 2 O at 2.51 Å, and lies 0.3 Å off the site. At a charge of −2, with one unpaired electron and 62% of the atoms' spin on two Si, it has 2 Si at 2.17 to 2.30 Å, 4 Mg at 2.25 to 2.81 Å and 1 O at 2.59 Å, where O had 2 Si at 1.80 Å, 4 Mg at 2.02 to 2.97 Å and 1 O at 2.58 Å, and one Si atom has moved 1.2 Å off its site. At a charge of 0 the defect has the localised electron. 28% of its orbital is on one Si, with 26% on another Si nearby. The first Si's 5 bonds to O, of 1.68 to 1.81 Å, change by between −0.02 and +0.09 Å, and its bond to Cl, of 2.13 Å, shortens by 0.04 Å.", "At a charge of −1 it or the atoms near it can rearrange, but the best such structure that was found misses being stable by 0.34 eV where it comes nearest: it has 2 Si at 2.10 to 2.30 Å and 4 Mg at 2.24 to 2.85 Å, where O had 2 Si at 1.80 Å and 4 Mg at 2.02 to 2.97 Å, and one Si atom has moved 0.7 Å away from the defect's site.", "These energies put the crystal 194 meV per atom above its competing phases of other formulas, so it is taken as level with them, which narrows the chemical potentials' range or fixes them.", "The following capture's numbers are only for information, and aren't settled, since the energy of one of its two charges isn't. At a charge of 0 the defect can capture a hole from the valence-band top, which frees 6.73 eV. The atoms then move, by 2.0 amu^½ Å in mass-weighted distance, and give 1.46 eV to phonons, so the emission peaks at 5.27 eV. Of that relaxation, 0.54 eV is the correction for the cell's size, mostly for the ions' polarisation beyond it. The motion and its forces are only those within the cell. By the forces that set off that motion, the phonons' mean energy is 76 meV, and so the Huang–Rhys factor is 19. That makes the band 0.79 eV wide at half its height in the cold, and 0.83 eV at 300 K. The two states' parabolas cross 4.7 eV up, which is the classical barrier to capture without light. Any error in HSE06's gap passes into these energies.", "At a charge of 0 the electron is loosely trapped. In our tests such ones came out up to 1.1 eV deeper than in HSE06, so that charge's energy and levels aren't settled. The closed shell at a charge of −1 came out unstable beside a stable open one, from whose structure it wasn't started. So a lower form or spin of it may have been missed, and its energy and levels aren't settled. A charge more negative than −1 would be unusual for this defect, and isn't counted. Its last electrons may be trapped on the host's atoms beside it. Whether a charge more negative than 0 is stable isn't known, since that turns on an energy that this method can't give.", "These numbers aren't settled, and are only for information. The charges that came out stable are +1, 0 and −2. With the Fermi level at the valence-band top, the formation energy came out at 6.83 eV at a charge of 0, 14.97 eV at −1, 22.45 eV at −2 and 30.56 eV at −3. A localised carrier's energy is from an orbital of the distorted cell without it, and moves with its band edge from r²SCAN to HSE06. Counted from the valence-band top, the runs put the level (+1/0) at 6.73 eV and the level (0/−2) at 7.82 eV.", "Cl₂ and O₂ are taken as no richer than at 1000 K and 1 bar, and all else is at 0 K. No growth is in equilibrium with so unstable a crystal. Its own atoms' chemical potentials are on average 0.19 eV higher than those that are used, and one element's may be many times that, which would shift the formation energies, but not the levels.", "Only the nearest neighbours are listed, so longer bonds may be left out. HSE06 often makes so wide a gap too narrow, by a few tenths of an eV or, in the widest, by over 2 eV, so levels may lie further from one edge or both than is given, and one just inside the true gap may be missed. The edges' error also passes into the formation energies of charged states, and of those with a shallow or localised carrier.", "The remaining notes are on the crystal's structure and ground state.", "The crystal lies 201 meV per atom above another structure of this formula, a measured one (COD 1548551) in space group P2_1/c."], "on_the_method": {"known_error": "Twenty donors' levels were 0.15 eV from measured ones on average, but the seven deeper than 0.1 eV were 0.4 off and the worst 1.4; formation energies were 0.5 eV off for Schottky and Frenkel pairs, nearly all in halides, and a like calculation of neutral oxygen vacancies was 0.8 eV off."}}, "run_times": {"this_property": ["Our DFT code, r²SCAN single point (20 atoms, 72 k-points): 11 s on 4 vCPUs (Intel Xeon).", "Our DFT code, HSE06 single point with band energies (20 atoms, 32 k-points, bands at 1 k-point): 34 s on 16 vCPUs (Intel Xeon).", "Our DFT code, r²SCAN single point with band energies (20 atoms, 108 k-points, bands at 4 k-points): 12 s on 4 vCPUs (Intel Xeon).", "Our DFT code, r²SCAN DFPT Γ-point phonons, permittivity and Born charges with their ground state (20 atoms, 72 k-points, further k-points of its own for the field's response): 28 s on 16 vCPUs (AMD EPYC).", "pydefect, finite-size charge corrections, 26 runs: 2 s each on 4 vCPUs (Intel Xeon), summing to 52 s.", "Its runs, timed or not, include those on the perfect crystal, and any on an element, but not those behind its hull of competing phases."]}}